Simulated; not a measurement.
{"series": "As on S in 2H-MoS₂", "what_changes": "the dopant's concentration, and with it the shape of its ordered array", "about": "These values are gathered from the members' own records, and the series may have further members that aren't given here. A pair of members is compared in the methods that have both. The methods disagree on it if two put it in opposite orders, each by more than any stated margin, and it's otherwise too close to tell if one is within that margin. Signs are counted likewise. A percentage is null where the mean size is within the margin. Agreement between methods doesn't show that they're right.", "quantities": [{"quantity": "free electrons for each dopant, with holes negative", "methods_and_checks": ["Plane-wave PAW calculations in VASP 6.6.1 (our patched build) of ordered supercells with the undoped lattice, on r²SCAN's structures (with rVV10 in a layered host), with no spin–orbit coupling. Our own script unfolds their bands onto the host's."], "members": [{"member": "1% of the S sites (3.7×10²⁰ cm⁻³)", "note": "In TASK the undoped host has a valley further into the gap than the edge that is followed.", "r²SCAN": -1.0, "TASK": -1.0, "LAK": -1.0}, {"member": "1.56% of the S sites (5.8×10²⁰ cm⁻³)", "note": "In TASK the undoped host has a valley further into the gap than the edge that is followed.", "HSE06": -1.0, "r²SCAN": -1.0, "TASK": -1.0, "LAK": -1.0}, {"member": "2.08% of the S sites (7.7×10²⁰ cm⁻³)", "note": "In TASK the undoped host has a valley further into the gap than the edge that is followed.", "HSE06": -1.0, "r²SCAN": -1.0, "TASK": -1.0, "LAK": -1.0}, {"member": "6.25% of the S sites (2.3×10²¹ cm⁻³)", "note": "In TASK the undoped host has a valley further into the gap than the edge that is followed. In HSE06, r²SCAN, TASK and LAK it mixes so much with the band that its mass is rough.", "HSE06": -1.0, "r²SCAN": -1.0, "TASK": -1.0, "LAK": -1.0}], "agreement": {"margin": 0.15, "all methods": {"on_each_member's_sign": {"agree": 4, "disagree": 0}, "on_each_pair's_order": {"agree": 0, "disagree": 0, "too_close_to_tell": 6}}, "TASK against r²SCAN": {"on_each_member's_sign": {"agree": 4, "disagree": 0}, "on_each_pair's_order": {"agree": 0, "disagree": 0, "too_close_to_tell": 6}, "mean_difference": 0.0, "mean_absolute_difference_as_percent_of_the_mean_size": 0.0, "mean_absolute_difference_in_changes_between_members_as_percent_of_their_mean_size": null}, "LAK against r²SCAN": {"on_each_member's_sign": {"agree": 4, "disagree": 0}, "on_each_pair's_order": {"agree": 0, "disagree": 0, "too_close_to_tell": 6}, "mean_difference": 0.0, "mean_absolute_difference_as_percent_of_the_mean_size": 0.0, "mean_absolute_difference_in_changes_between_members_as_percent_of_their_mean_size": null}, "HSE06 against r²SCAN": {"on_each_member's_sign": {"agree": 3, "disagree": 0}, "on_each_pair's_order": {"agree": 0, "disagree": 0, "too_close_to_tell": 3}, "mean_difference": 0.0, "mean_absolute_difference_as_percent_of_the_mean_size": 0.0, "mean_absolute_difference_in_changes_between_members_as_percent_of_their_mean_size": null}}}, {"quantity": "the change in the gap between the host's band edges, at the undoped lattice, in eV", "methods_and_checks": ["Plane-wave PAW calculations in VASP 6.6.1 (our patched build) of ordered supercells with the undoped lattice, on r²SCAN's structures (with rVV10 in a layered host), with no spin–orbit coupling. Our own script unfolds their bands onto the host's. None of these functionals has the carriers' dynamical screening, which narrows a real doped crystal's gap, and only the hybrid has part of their exchange. The gap's narrowing by carriers missed our check: for Si in β-Ga₂O₃ and Zn in GaAs, HSE06 gave only about 12% of that inferred from measurements, and the meta-GGAs about 5%. It missed our check on the differences between one host's dopants. The array's shape matters. For 147 dopants in two shapes of cell, scaled to one concentration, r²SCAN's change of gap differed by a median of 0.012 eV (28% of it), and for one in ten by over 0.04 eV, or more than its own size. The edges are the host's own, at Γ and at 0.53 of the way from Γ to K, and each is the mean of any states that the dopant splits, at one k-point of the cell. Its own states, a split-off one or another valley may lie further into the gap."], "members": [{"member": "1% of the S sites (3.7×10²⁰ cm⁻³)", "note": "In TASK the undoped host has a valley further into the gap than the edge that is followed.", "r²SCAN": -0.029, "TASK": -0.035, "LAK": -0.031}, {"member": "1.56% of the S sites (5.8×10²⁰ cm⁻³)", "note": "In TASK the undoped host has a valley further into the gap than the edge that is followed.", "HSE06": -0.102, "r²SCAN": -0.042, "TASK": -0.052, "LAK": -0.046}, {"member": "2.08% of the S sites (7.7×10²⁰ cm⁻³)", "note": "In TASK the undoped host has a valley further into the gap than the edge that is followed.", "HSE06": -0.125, "r²SCAN": -0.059, "TASK": -0.074, "LAK": -0.064}, {"member": "6.25% of the S sites (2.3×10²¹ cm⁻³)", "note": "In TASK the undoped host has a valley further into the gap than the edge that is followed. In HSE06, r²SCAN, TASK and LAK it mixes so much with the band that its mass is rough.", "HSE06": -0.279, "r²SCAN": -0.181, "TASK": -0.218, "LAK": -0.195}], "agreement": {"margin": 0.01, "all methods": {"on_each_member's_sign": {"agree": 4, "disagree": 0}, "on_each_pair's_order": {"agree": 6, "disagree": 0}}, "TASK against r²SCAN": {"on_each_member's_sign": {"agree": 4, "disagree": 0}, "on_each_pair's_order": {"agree": 6, "disagree": 0}, "mean_difference": -0.017, "mean_absolute_difference_as_percent_of_the_mean_size": 21.9, "mean_absolute_difference_in_changes_between_members_as_percent_of_their_mean_size": 20.7}, "LAK against r²SCAN": {"on_each_member's_sign": {"agree": 4, "disagree": 0}, "on_each_pair's_order": {"agree": 6, "disagree": 0}, "mean_difference": -0.00625, "mean_absolute_difference_as_percent_of_the_mean_size": 8.0, "mean_absolute_difference_in_changes_between_members_as_percent_of_their_mean_size": 7.8}, "HSE06 against r²SCAN": {"on_each_member's_sign": {"agree": 3, "disagree": 0}, "on_each_pair's_order": {"agree": 3, "disagree": 0}, "mean_difference": -0.0747, "mean_absolute_difference_as_percent_of_the_mean_size": 79.4, "mean_absolute_difference_in_changes_between_members_as_percent_of_their_mean_size": 27.3}}}, {"quantity": "the change in the gap once the lattice is free, in eV", "methods_and_checks": ["Plane-wave PAW calculations in VASP 6.6.1 (our patched build) of ordered supercells with the undoped lattice, on r²SCAN's structures (with rVV10 in a layered host), with no spin–orbit coupling. Our own script unfolds their bands onto the host's. None of these functionals has the carriers' dynamical screening, which narrows a real doped crystal's gap, and only the hybrid has part of their exchange. The gap's narrowing by carriers missed our check: for Si in β-Ga₂O₃ and Zn in GaAs, HSE06 gave only about 12% of that inferred from measurements, and the meta-GGAs about 5%. It missed our check on the differences between one host's dopants. The array's shape matters. For 147 dopants in two shapes of cell, scaled to one concentration, r²SCAN's change of gap differed by a median of 0.012 eV (28% of it), and for one in ten by over 0.04 eV, or more than its own size. The edges are the host's own, at Γ and at 0.53 of the way from Γ to K, and each is the mean of any states that the dopant splits, at one k-point of the cell. Its own states, a split-off one or another valley may lie further into the gap. To that is added the undoped host's change of gap, in r²SCAN+rVV10, under the strain that would free the doped cell."], "members": [{"member": "1% of the S sites (3.7×10²⁰ cm⁻³)", "note": "In TASK the undoped host has a valley further into the gap than the edge that is followed.", "r²SCAN": -0.053, "TASK": -0.059, "LAK": -0.055}, {"member": "1.56% of the S sites (5.8×10²⁰ cm⁻³)", "note": "In TASK the undoped host has a valley further into the gap than the edge that is followed.", "HSE06": -0.139, "r²SCAN": -0.078, "TASK": -0.089, "LAK": -0.082}, {"member": "2.08% of the S sites (7.7×10²⁰ cm⁻³)", "note": "In TASK the undoped host has a valley further into the gap than the edge that is followed.", "HSE06": -0.17, "r²SCAN": -0.104, "TASK": -0.119, "LAK": -0.109}, {"member": "6.25% of the S sites (2.3×10²¹ cm⁻³)", "note": "In TASK the undoped host has a valley further into the gap than the edge that is followed. In HSE06, r²SCAN, TASK and LAK it mixes so much with the band that its mass is rough.", "HSE06": -0.361, "r²SCAN": -0.264, "TASK": -0.301, "LAK": -0.278}], "agreement": {"margin": 0.01, "all methods": {"on_each_member's_sign": {"agree": 4, "disagree": 0}, "on_each_pair's_order": {"agree": 6, "disagree": 0}}, "TASK against r²SCAN": {"on_each_member's_sign": {"agree": 4, "disagree": 0}, "on_each_pair's_order": {"agree": 6, "disagree": 0}, "mean_difference": -0.0172, "mean_absolute_difference_as_percent_of_the_mean_size": 13.8, "mean_absolute_difference_in_changes_between_members_as_percent_of_their_mean_size": 14.7}, "LAK against r²SCAN": {"on_each_member's_sign": {"agree": 4, "disagree": 0}, "on_each_pair's_order": {"agree": 6, "disagree": 0}, "mean_difference": -0.00625, "mean_absolute_difference_as_percent_of_the_mean_size": 5.0, "mean_absolute_difference_in_changes_between_members_as_percent_of_their_mean_size": 5.6}, "HSE06 against r²SCAN": {"on_each_member's_sign": {"agree": 3, "disagree": 0}, "on_each_pair's_order": {"agree": 3, "disagree": 0}, "mean_difference": -0.0747, "mean_absolute_difference_as_percent_of_the_mean_size": 50.2, "mean_absolute_difference_in_changes_between_members_as_percent_of_their_mean_size": 19.4}}}, {"quantity": "the Fermi level's depth into the valence band, in eV", "methods_and_checks": ["Plane-wave PAW calculations in VASP 6.6.1 (our patched build) of ordered supercells with the undoped lattice, on r²SCAN's structures (with rVV10 in a layered host), with no spin–orbit coupling. Our own script unfolds their bands onto the host's. The rise of the absorption edge, or of the Fermi level over the valence edge, missed our check: for 10 donors in oxides and GaN, HSE06's was always above the measured one, by a median of 0.24 eV, or 82%, and the meta-GGAs' by 0.23 to 0.29 eV. It had the right order in 39 of the 41 pairs of one lab's samples that differ by over 0.05 eV. Between two shapes of cell, for 120 donors and acceptors in r²SCAN, the dopant's effect on the Fermi level differed by a median of 0.006 eV (2% of its depth), and for one in ten by over 0.04 eV (9%). Its effect on the mass differed by under 4% of the mass for nine in ten. "], "members": [{"member": "1% of the S sites (3.7×10²⁰ cm⁻³)", "note": "In TASK the undoped host has a valley further into the gap than the edge that is followed.", "r²SCAN": 0.226, "TASK": 0.236, "LAK": 0.227}, {"member": "1.56% of the S sites (5.8×10²⁰ cm⁻³)", "note": "In TASK the undoped host has a valley further into the gap than the edge that is followed.", "HSE06": 0.326, "r²SCAN": 0.296, "TASK": 0.309, "LAK": 0.299}, {"member": "2.08% of the S sites (7.7×10²⁰ cm⁻³)", "note": "In TASK the undoped host has a valley further into the gap than the edge that is followed.", "HSE06": 0.403, "r²SCAN": 0.361, "TASK": 0.378, "LAK": 0.366}, {"member": "6.25% of the S sites (2.3×10²¹ cm⁻³)", "note": "In TASK the undoped host has a valley further into the gap than the edge that is followed. In HSE06, r²SCAN, TASK and LAK it mixes so much with the band that its mass is rough."}], "agreement": {"margin": 0.03, "all methods": {"on_each_member's_sign": {"agree": 3, "disagree": 0}, "on_each_pair's_order": {"agree": 3, "disagree": 0}}, "TASK against r²SCAN": {"on_each_member's_sign": {"agree": 3, "disagree": 0}, "on_each_pair's_order": {"agree": 3, "disagree": 0}, "mean_difference": 0.0133, "mean_absolute_difference_as_percent_of_the_mean_size": 4.5, "mean_absolute_difference_in_changes_between_members_as_percent_of_their_mean_size": 5.2}, "LAK against r²SCAN": {"on_each_member's_sign": {"agree": 3, "disagree": 0}, "on_each_pair's_order": {"agree": 3, "disagree": 0}, "mean_difference": 0.003, "mean_absolute_difference_as_percent_of_the_mean_size": 1.0, "mean_absolute_difference_in_changes_between_members_as_percent_of_their_mean_size": 3.0}, "HSE06 against r²SCAN": {"on_each_member's_sign": {"agree": 2, "disagree": 0}, "on_each_pair's_order": {"agree": 1, "disagree": 0}, "mean_difference": 0.036, "mean_absolute_difference_as_percent_of_the_mean_size": 11.0, "mean_absolute_difference_in_changes_between_members_as_percent_of_their_mean_size": 18.5}}}, {"quantity": "the holes' optical mass, in free electron masses", "methods_and_checks": ["Plane-wave PAW calculations in VASP 6.6.1 (our patched build) of ordered supercells with the undoped lattice, on r²SCAN's structures (with rVV10 in a layered host), with no spin–orbit coupling. Our own script unfolds their bands onto the host's. The masses missed our check against measured plasma energies: for 10 pairs of host and dopant, HSE06's median error was 32%, and the meta-GGAs' 19 to 34%. In HSE06, Mo in In₂O₃ got no mass, and counts as a miss. P in Ge was within 1%, Sn in In₂O₃ about 10% too light, C in GaAs 45% too heavy, and Nb in SrTiO₃ 65% too light. Two labs' masses for Al in ZnO themselves differ by a factor of 1.8. Between two shapes of cell, for 120 donors and acceptors in r²SCAN, the dopant's effect on the Fermi level differed by a median of 0.006 eV (2% of its depth), and for one in ten by over 0.04 eV (9%). Its effect on the mass differed by under 4% of the mass for nine in ten."], "members": [{"member": "1% of the S sites (3.7×10²⁰ cm⁻³)", "note": "In TASK the undoped host has a valley further into the gap than the edge that is followed.", "r²SCAN": 0.801, "TASK": 0.763, "LAK": 0.794}, {"member": "1.56% of the S sites (5.8×10²⁰ cm⁻³)", "note": "In TASK the undoped host has a valley further into the gap than the edge that is followed.", "HSE06": 0.771, "r²SCAN": 0.859, "TASK": 0.819, "LAK": 0.846}, {"member": "2.08% of the S sites (7.7×10²⁰ cm⁻³)", "note": "In TASK the undoped host has a valley further into the gap than the edge that is followed.", "HSE06": 0.784, "r²SCAN": 0.873, "TASK": 0.833, "LAK": 0.864}, {"member": "6.25% of the S sites (2.3×10²¹ cm⁻³)", "note": "In TASK the undoped host has a valley further into the gap than the edge that is followed. In HSE06, r²SCAN, TASK and LAK it mixes so much with the band that its mass is rough.", "HSE06": 0.91, "r²SCAN": 1.06, "TASK": 0.979, "LAK": 1.04}], "agreement": {"margin": 0.07, "all methods": {"on_each_member's_sign": {"agree": 4, "disagree": 0}, "on_each_pair's_order": {"agree": 3, "disagree": 0, "too_close_to_tell": 3}}, "TASK against r²SCAN": {"on_each_member's_sign": {"agree": 4, "disagree": 0}, "on_each_pair's_order": {"agree": 3, "disagree": 0, "too_close_to_tell": 3}, "mean_difference": -0.0498, "mean_absolute_difference_as_percent_of_the_mean_size": 5.5, "mean_absolute_difference_in_changes_between_members_as_percent_of_their_mean_size": 16.3}, "LAK against r²SCAN": {"on_each_member's_sign": {"agree": 4, "disagree": 0}, "on_each_pair's_order": {"agree": 3, "disagree": 0, "too_close_to_tell": 3}, "mean_difference": -0.0123, "mean_absolute_difference_as_percent_of_the_mean_size": 1.4, "mean_absolute_difference_in_changes_between_members_as_percent_of_their_mean_size": 5.4}, "HSE06 against r²SCAN": {"on_each_member's_sign": {"agree": 3, "disagree": 0}, "on_each_pair's_order": {"agree": 2, "disagree": 0, "too_close_to_tell": 1}, "mean_difference": -0.109, "mean_absolute_difference_as_percent_of_the_mean_size": 11.7, "mean_absolute_difference_in_changes_between_members_as_percent_of_their_mean_size": 30.8}}}, {"quantity": "the holes' optical mass over that of the undoped host's rigid bands with as many, less one, in %", "methods_and_checks": ["Plane-wave PAW calculations in VASP 6.6.1 (our patched build) of ordered supercells with the undoped lattice, on r²SCAN's structures (with rVV10 in a layered host), with no spin–orbit coupling. Our own script unfolds their bands onto the host's. Between two shapes of cell, for 120 donors and acceptors in r²SCAN, the dopant's effect on the Fermi level differed by a median of 0.006 eV (2% of its depth), and for one in ten by over 0.04 eV (9%). Its effect on the mass differed by under 4% of the mass for nine in ten."], "members": [{"member": "1% of the S sites (3.7×10²⁰ cm⁻³)", "note": "In TASK the undoped host has a valley further into the gap than the edge that is followed.", "r²SCAN": 3.0, "TASK": 3.0, "LAK": 3.0}, {"member": "1.56% of the S sites (5.8×10²⁰ cm⁻³)", "note": "In TASK the undoped host has a valley further into the gap than the edge that is followed.", "HSE06": 1.0, "r²SCAN": 5.0, "TASK": 4.0, "LAK": 4.0}, {"member": "2.08% of the S sites (7.7×10²⁰ cm⁻³)", "note": "In TASK the undoped host has a valley further into the gap than the edge that is followed.", "HSE06": 0.0, "r²SCAN": 4.0, "TASK": 4.0, "LAK": 4.0}, {"member": "6.25% of the S sites (2.3×10²¹ cm⁻³)", "note": "In TASK the undoped host has a valley further into the gap than the edge that is followed. In HSE06, r²SCAN, TASK and LAK it mixes so much with the band that its mass is rough.", "HSE06": 4.0, "r²SCAN": 11.0, "TASK": 5.0, "LAK": 8.0}], "agreement": {"margin": 8.0, "all methods": {"on_each_member's_sign": {"agree": 0, "disagree": 0, "too_close_to_tell": 4}, "on_each_pair's_order": {"agree": 0, "disagree": 0, "too_close_to_tell": 6}}, "TASK against r²SCAN": {"on_each_member's_sign": {"agree": 0, "disagree": 0, "too_close_to_tell": 4}, "on_each_pair's_order": {"agree": 0, "disagree": 0, "too_close_to_tell": 6}, "mean_difference": -1.75, "mean_absolute_difference_as_percent_of_the_mean_size": null, "mean_absolute_difference_in_changes_between_members_as_percent_of_their_mean_size": null}, "LAK against r²SCAN": {"on_each_member's_sign": {"agree": 0, "disagree": 0, "too_close_to_tell": 4}, "on_each_pair's_order": {"agree": 0, "disagree": 0, "too_close_to_tell": 6}, "mean_difference": -1.0, "mean_absolute_difference_as_percent_of_the_mean_size": null, "mean_absolute_difference_in_changes_between_members_as_percent_of_their_mean_size": null}, "HSE06 against r²SCAN": {"on_each_member's_sign": {"agree": 0, "disagree": 0, "too_close_to_tell": 3}, "on_each_pair's_order": {"agree": 0, "disagree": 0, "too_close_to_tell": 3}, "mean_difference": -5.0, "mean_absolute_difference_as_percent_of_the_mean_size": null, "mean_absolute_difference_in_changes_between_members_as_percent_of_their_mean_size": null}}}, {"quantity": "the lattice's mean linear strain over the dopants' density, in Å³", "methods_and_checks": ["r²SCAN+rVV10 in VASP 6.6.1 (our patched build): the stress of an ordered supercell, relaxed at the undoped lattice, over the host's stiffness. Against measured lattices, for 17 dopants in Si, Ge, diamond, GaAs, GaSb and two oxides, the median error in the strain over the dopants' density was 0.25 Å³, or 9%, with every sign right, which passed our check. In those oxides, Nb's in SrTiO₃ was 1% too large, and Sn's in In₂O₃ 37% too small. It has no layered host."], "members": [{"member": "1% of the S sites (3.7×10²⁰ cm⁻³)", "note": "In TASK the undoped host has a valley further into the gap than the edge that is followed.", "r²SCAN+rVV10": -1.53}, {"member": "1.56% of the S sites (5.8×10²⁰ cm⁻³)", "note": "In TASK the undoped host has a valley further into the gap than the edge that is followed.", "r²SCAN+rVV10": -1.44}, {"member": "2.08% of the S sites (7.7×10²⁰ cm⁻³)", "note": "In TASK the undoped host has a valley further into the gap than the edge that is followed.", "r²SCAN+rVV10": -1.24}, {"member": "6.25% of the S sites (2.3×10²¹ cm⁻³)", "note": "In TASK the undoped host has a valley further into the gap than the edge that is followed. In HSE06, r²SCAN, TASK and LAK it mixes so much with the band that its mass is rough.", "r²SCAN+rVV10": -0.47}]}, {"quantity": "the strain across c over the dopants' density, in Å³", "methods_and_checks": ["r²SCAN+rVV10 in VASP 6.6.1 (our patched build): the stress of an ordered supercell, relaxed at the undoped lattice, over the host's stiffness. Against measured lattices, for 17 dopants in Si, Ge, diamond, GaAs, GaSb and two oxides, the median error in the strain over the dopants' density was 0.25 Å³, or 9%, with every sign right, which passed our check. In those oxides, Nb's in SrTiO₃ was 1% too large, and Sn's in In₂O₃ 37% too small. It has no layered host."], "members": [{"member": "1% of the S sites (3.7×10²⁰ cm⁻³)", "note": "In TASK the undoped host has a valley further into the gap than the edge that is followed.", "r²SCAN+rVV10": 3.24}, {"member": "1.56% of the S sites (5.8×10²⁰ cm⁻³)", "note": "In TASK the undoped host has a valley further into the gap than the edge that is followed.", "r²SCAN+rVV10": 3.21}, {"member": "2.08% of the S sites (7.7×10²⁰ cm⁻³)", "note": "In TASK the undoped host has a valley further into the gap than the edge that is followed.", "r²SCAN+rVV10": 3.11}, {"member": "6.25% of the S sites (2.3×10²¹ cm⁻³)", "note": "In TASK the undoped host has a valley further into the gap than the edge that is followed. In HSE06, r²SCAN, TASK and LAK it mixes so much with the band that its mass is rough.", "r²SCAN+rVV10": 2.25}]}, {"quantity": "the strain along c over the dopants' density, in Å³", "methods_and_checks": ["r²SCAN+rVV10 in VASP 6.6.1 (our patched build): the stress of an ordered supercell, relaxed at the undoped lattice, over the host's stiffness. Against measured lattices, for 17 dopants in Si, Ge, diamond, GaAs, GaSb and two oxides, the median error in the strain over the dopants' density was 0.25 Å³, or 9%, with every sign right, which passed our check. In those oxides, Nb's in SrTiO₃ was 1% too large, and Sn's in In₂O₃ 37% too small. It has no layered host."], "members": [{"member": "1% of the S sites (3.7×10²⁰ cm⁻³)", "note": "In TASK the undoped host has a valley further into the gap than the edge that is followed.", "r²SCAN+rVV10": -11.09}, {"member": "1.56% of the S sites (5.8×10²⁰ cm⁻³)", "note": "In TASK the undoped host has a valley further into the gap than the edge that is followed.", "r²SCAN+rVV10": -10.74}, {"member": "2.08% of the S sites (7.7×10²⁰ cm⁻³)", "note": "In TASK the undoped host has a valley further into the gap than the edge that is followed.", "r²SCAN+rVV10": -9.94}, {"member": "6.25% of the S sites (2.3×10²¹ cm⁻³)", "note": "In TASK the undoped host has a valley further into the gap than the edge that is followed. In HSE06, r²SCAN, TASK and LAK it mixes so much with the band that its mass is rough.", "r²SCAN+rVV10": -5.92}]}]}